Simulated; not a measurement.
{"formula": "LaV3O9", "space_group": "C222_1", "property": "lattice thermal conductivity", "of": {"temperature_K": 300}, "method": {"name": "the phonons' Boltzmann equation with three-phonon, four-phonon and isotope scattering, and wave-like tunnelling between branches, on forces from r²SCAN", "program": "The DFT code, phono3py 4.13 and FourPhonon 1.3, with our own scripts for the force constants", "known_error": "In our tests near 300 K, some in PBEsol, crystals that were too anharmonic for this method or had imaginary modes came out at 0.3 to 4 times the measured value."}, "notes": ["The crystal is taken as perfectly ordered, and any mixing of its elements on one kind of site, as in a solid solution, would usually lower the conductivity, and greatly if their masses differ widely.", "An element's sites are numbered in the order in which the structure lists them.", "Wavevectors q are in the reciprocal axes of the conventional cell. After ≡ comes the shortest equivalent one.", "The remaining notes are on the crystal's structure and ground state.", "In our tests on thirteen oxides of pentavalent V, the gap in r²SCAN was from 13% narrower than the measured one to 30% wider, and more often wider."], "caution": "Some of these results are doubtful; see the notes after them.", "values": {"conductivity_W_per_m_K": null}, "structure": {"cell": {"a": 9.054, "b": 11.967, "c": 7.758}, "sites": [["La", "4a", 0.1125, 0, 0], ["V", "4a", 0.7482, 0, 0], ["V", "8c", 0.02, 0.3226, 0.4645], ["O", "4b", 0, 0.3672, 0.25], ["O", "8c", 0.0053, 0.186, 0.4776], ["O", "8c", 0.1349, 0.3883, 0.9361], ["O", "8c", 0.1414, 0.0221, 0.6696], ["O", "8c", 0.1799, 0.3704, 0.537]], "relaxed_in": "r²SCAN", "starting_structure": "a calculated one from the Alexandria database"}, "ground_state": {"method": "r²SCAN", "program": "dft", "energy_above_hull_meV_per_atom": 34, "magnetic_order": "none"}, "notes_on_the_results": {"notes": ["The conductivity isn't settled, since the calculation gives its phonons a mean width of 23.2% of their frequencies, counting none as over 100%, which is too wide for the method, whose limit is 8%. That width may be the method's error, since the crystal has stiff bonds, with phonons up to 1044 cm⁻¹, and where such bonds swing, as in a molecular ion, this method can overstate four-phonon scattering. Without four-phonon scattering, whose calculated rates are unsure once they are so high, the mean width would be 6.8%. The fitted force constants give no imaginary phonon.", "The solution itself came to 0.76 W/(m K), as a mean over directions. That and the figures below may be far off, and count as no values. In our tests, crystals that were too anharmonic mostly came out at 0.4 to 0.9 times their measured conductivities, but CuI at 4 times. The force constants were fitted to the forces in 70 randomly displaced supercells, with Born charges found by perturbation theory with r²SCAN.", "By direction, the solution came to 0.85 W/(m K) along a, 0.81 along b and 0.63 along c.", "The heat capacity is 1.88 MJ/(m³ K). In displacements as large as classical thermal motion's, the cubic forces are 15% of the harmonic ones. The strongest bonds set that figure, which says little of a loosely held atom. Over all the modes, most of which carry little heat, the phonons' widths are on average 23.2% of their frequencies, and would be 6.8% without four-phonon scattering. Four-phonon collisions make 55% of the scattering of those that carry the heat.", "Half of the heat is carried by phonons below 138 cm⁻¹, and nine tenths below 755, in a spectrum that reaches 1044 and whose widest gap runs from 414 to 520. Half is carried by free paths of over 0.33 nm, in modes that hold 8.1% of the heat capacity. Half is carried by phonons that are faster than 1.3 km/s, and half by those that live longer than 0.29 ps. These medians follow whichever modes still carry the heat, so more scattering can raise them.", "By frequency, in steps of 100 cm⁻¹ from zero, the shares of the heat are 40, 21, 13, 11, 1, 1, 1, 4, 3 and 3%, with 2% above 1000. By branch, counted from the lowest at each wavevector, the first 6 carry 10, 6, 9, 2, 3 and 2%, and the other 72 together 69%.", "These are the 8 modes with the largest shares of the heat on this mesh of 210 wavevectors, each with its number of equivalent wavevectors, its frequency, speed and lifetime, and their joint share: branch 3 at q = (1/5, 0, 1/7), ×4, 29 cm⁻¹, 3.4 km/s, 1.4 ps, 4.2%; branch 1 at q = (0, 0, 1/7), ×2, 8 cm⁻¹, 1.4 km/s, 15 ps, 3.3%; branch 1 at q = (1/5, 0, 0), ×2, 11 cm⁻¹, 2.0 km/s, 4.7 ps, 2.7%; branch 3 at q = (1/5, 1/3, 1/7), ×8, 36 cm⁻¹, 2.6 km/s, 0.39 ps, 1.3%; branch 1 at q = (0, 1/3, 0), ×2, 11 cm⁻¹, 3.4 km/s, 0.38 ps, 0.9%; branch 2 at q = (0, 0, 1/7), ×2, 13 cm⁻¹, 2.1 km/s, 1.6 ps, 0.8%; branch 3 at q = (2/5, 0, 1/7), ×4, 36 cm⁻¹, 2.0 km/s, 0.90 ps, 0.8%; branch 4 at q = (0, 0, 1/7), ×2, 29 cm⁻¹, 3.5 km/s, 0.51 ps, 0.7%. The modes nearest Γ also stand for the longer waves that the mesh misses, so their shares, and those of the lowest frequencies, depend on the mesh. The four-phonon rates are sampled at random, so the lifetime and share of a mode that is scattered mostly that way can be far off.", "It would be 36% higher without four-phonon scattering, the same with one isotope of each element, and the same by relaxation times, which treat every collision as resisting the flow. Tunnelling between modes gives 86% of it, or 0.65 W/(m K), which is left out of the shares of the heat above. In grains of 100 nm, whose walls scatter every phonon, it is 0.76 W/(m K), or 100% as much. That includes 0.65 W/(m K) of tunnelling, which was calculated again with the walls' scattering added to the modes' widths. Of the heat in those grains, tunnelling aside, half is carried below 140 cm⁻¹ and nine tenths below 755, and the lowest three branches carry 24%. With tunnelling, the conductivity within such a grain is 0.84 W/(m K) along a, 0.81 along b and 0.63 along c. Tunnelling isn't calculated again for the mean values without four-phonon scattering and with one isotope of each element, but is held at 0.65 W/(m K).", "By the fitted force constants, the lowest optical mode at Γ is 22 cm⁻¹, moving the atoms mostly along b, with 54% of its kinetic energy on O (28% on O3 and 15% on O2) and 39% on V (25% on V1 and 14% on V2); and the lowest mode of the waves that double the cell, at the zone-boundary point q = (1, 0, 0) ≡ (0, 1, 0), is 20 cm⁻¹, with 51% of its kinetic energy on O (18% on O2 and 16% on O3) and 41% on V (30% on V2 and 11% on V1). Under 40 cm⁻¹ the fit can be off by tens of cm⁻¹, and can hide a weak instability. A mode can be low because its atoms are heavy, so these shares needn't show which atom is held most loosely.", "At 300 K its phonons are strongly damped. Heat then also shifts their frequencies, which is left out, and can change the value by a third or more. The widths and the four-phonon share may be too high, and the conductivity too low, since the crystal has stiff bonds, with phonons up to 1044 cm⁻¹, and where such bonds swing, as in a molecular ion, this method can overstate four-phonon scattering.", "A separate calculation of its harmonic spectrum, by frozen waves, found no imaginary mode at its own wavevectors.", "The remaining notes are on the crystal's structure and ground state.", "Another structure of this formula, one from the Materials Project in space group P2_1/m, lies 19 meV per atom below the crystal."]}, "run_times": {"this_property": ["Drawing of randomly displaced supercells: 3 s on 4 vCPUs (AMD EPYC).", "r²SCAN single point, 72 runs: from 7 s (78 atoms, 4 k-points) to 63 s (130 atoms, 4 k-points) on 16 vCPUs, summing to 20 min.", "r²SCAN single point, 2 runs (104 atoms, 1 k-point): 22 to 23 s each on 4 vCPUs (AMD EPYC).", "r²SCAN DFPT permittivity and Born charges with their ground state (26 atoms, 3×3×3 k-mesh, further k-points of its own for the field's response): 24 s on 16 vCPUs (AMD EPYC).", "phono3py and FourPhonon, phonon Boltzmann transport with three-phonon scattering and randomly sampled four-phonon processes, after a fit of force constants to given forces (26 atoms, 210 three-phonon q-points): 7.0 min on 16 vCPUs (AMD EPYC).", "Together these used 7.5 vCPU-hours."]}}